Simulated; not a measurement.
{"formula": "CoSi2", "space_group": "Fm-3m", "property": "sound speeds, the Debye temperature, and rough estimates of the thermal conductivity", "method": {"name": "Christoffel's equation for sound, starting from the crystal as relaxed in vdW-DF-cx", "program": "VASP 6.6.1", "run_in": "vdW-DF-cx", "by_quantity": ["Debye temperature, longitudinal speed of sound, transverse speed of sound: vdW-DF-cx, from the elastic constants"], "in_general": "The elastic constants, from strained cells in the ground state's own method, give the speeds and the Debye temperature. Cahill's model gives the conductivity of a glass, and Slack's formula a rough one for the crystal, with no scattering calculated and the anharmonicity guessed from Poisson's ratio. In our test on 51 measured crystals, with r²SCAN's elastic constants, Slack's was typically off by a factor of 2.6, either way. The ground state's own program gives the stresses. Our own scripts fit the elastic constants to them, and apply the published formulas."}, "structure": {"cell": {"a": 5.33}, "sites": [["Co", "4a", 0, 0, 0], ["Si", "8c", 0.25, 0.25, 0.25]], "relaxed_in": "vdW-DF-cx", "starting_structure": "a measured one from the Crystallography Open Database"}, "values": {"longitudinal_sound_speed_of_a_polycrystal_in_km/s": 7.52, "shear_sound_speed_of_a_polycrystal_in_km/s": 3.77, "Debye_mean_of_the_sound_speeds_in_km/s": 4.2, "highest_sound_speed_in_any_direction_in_km/s": 7.87, "lowest_sound_speed_in_any_direction_in_km/s": 3.13, "acoustic_impedance_of_a_polycrystal_in_MRayl": 38.0, "Debye_temperature_from_the_elastic_constants_in_K": 538, "least_lattice_thermal_conductivity_at_300_K_by_Cahill's_model_in_W/(m_K)": 1.23, "lattice_thermal_conductivity_at_300_K_by_Slack's_formula_in_W/(m_K)": null}, "notes_on_the_results": {"notes": ["Sound, from the elastic constants by VASP's vdW-DF-cx: in a polycrystal 7.52 km/s lengthwise and 3.77 in shear, from a bulk modulus of 190 GPa, a shear modulus of 71.8 GPa and a density of 5.05 g/cm³. Its acoustic impedance is 38.0 MRayl.", "The three waves' speeds in km/s are 7.12, 4.27 and 4.27 along a. Over all directions they range from 3.13 to 7.87.", "Debye temperature: 538 K, from a mean speed of 4.20 km/s, which is over the single crystal's directions and weights the slowest waves most.", "Cahill's model gives 1.23 W/(m K) at 300 K for the conductivity that its lattice would have as a glass, which is roughly the least that it could have.", "In vdW-DF-cx it is a metal, whose electrons carry and scatter heat, so Slack's estimate is left out."]}, "run_times": {"this_calculation": ["The learned potential PET-OMat, finite-difference Hessian to precondition DFT's relaxation, 2 runs (3 atoms): 9 to 10 s each on 4 vCPUs (AMD EPYC).", "VASP, vdW-DF-cx relaxation in a fixed cell for the elastic constants, 2 runs (3 atoms, 20×20×20 k-mesh, 3 steps): 2.7 to 4.1 min each on 16 vCPUs (AMD EPYC).", "Together these used 1.8 vCPU-hours."]}}